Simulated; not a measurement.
{"formula": "Rb2KUO4", "space_group": "C2/m", "property": "orbital make-up of the electronic states", "method": {"name": "r²SCAN+U (U = 1 eV on uranium), with Löwdin's projections of the states", "program": "dft", "known_error": "We haven't tested it with a U on an f shell, and without a U another choice of orbitals often changes a share by 10 to 60% of itself, and typically moves a centre by 0.1 eV, or by 0.3 for an early metal's d and 0.7 for a metal's p."}, "notes": ["The DFT code projects the states on free atoms' orbitals, made orthogonal by Löwdin's method, and our own script averages over energy, so counts and shares are approximate.", "A shell's centre is the mean energy of the middle 80% of its filled states, over all its element's atoms, and its marks are the means around their 10% and 90% points. Its count includes its share of the bonds, so a formally empty shell has one too.", "What a shell has below the lowest energy that is counted, as in the 2s bands of N, O and F, is left out, so its count can be short.", "Energies are from the valence-band top, and states are counted down to −12 eV, or −17 for Rb 4p and K 3p. A shell may have gaps between its marks, so its centre is a mean and needn't be a level. Weight in a distant band can pull a mark far out, and the centre too.", "The U lowers the filled states of the shell that it acts on and raises the empty ones, so these figures depend on its size.", "In reality the 5f states of U are much changed by spin–orbit coupling and by correlation, which are left out, so their figures are only a rough guide.", "The shares of the highest filled and the lowest empty state are means over any states that are degenerate with them. Those within 0.3 eV can differ, since a flatter band nearby can outweigh that state.", "The rest of the states lies in shells that aren't named, such as most elements' outer s, or in no orbital, as between the atoms. Most metals' empty p shells aren't projected on, so their neighbours' counts and shares take in part of that weight.", "The d shell of U is wide enough to take in part of the neighbours' states, so its weight in the filled states can be too high.", "These states are calculated without spin–orbit coupling, which would split Rb 4p.", "The remaining notes are on the crystal's structure and ground state.", "The ground state's moments on uranium are the spins alone, without the orbital moments that spin–orbit coupling brings. The real moments on uranium, and their order, may be quite different, or they may vanish.", "In our tests on UO₂, CeO₂ and CeF₃, the gap in r²SCAN+U was about 1 to 3 eV too narrow (against the measured gaps in Chen and Kaltsoyannis, J. Phys. Chem. C 126, 11426, 2022; Lukens et al., Chemical Science, 2023; and Itoh et al., Journal of Luminescence, 2009).", "With spin–orbit coupling a gap in r²SCAN+U is usually too narrow, so it needn't be nearer the real one than the gap without.", "r²SCAN+U can choose the wrong magnetic order, or give one to a crystal that really has none."], "caution": "The crystal's structure or ground state is in some doubt; see the notes after the results.", "structure": {"cell": {"a": 12.884, "b": 3.599, "c": 6.591, "beta": 103.33}, "sites": [["Rb", "4i", 0.262, 0, 0.7616], ["K", "2a", 0, 0, 0], ["U", "2d", 0, 0.5, 0.5], ["O", "4i", 0.0906, 0, 0.4125], ["O", "4i", 0.4026, 0, 0.2103]], "relaxed_in": "r²SCAN+U (U = 1 eV on uranium)", "starting_structure": "a calculated one from the Alexandria database"}, "values": {"filled_shells": {"Rb 4p": {"electrons_per_atom": 5.9, "centre_eV": -11.42, "lower_mark_eV": -11.9, "upper_mark_eV": -11.2}, "K 3p": {"electrons_per_atom": 5.9, "centre_eV": -13.42, "lower_mark_eV": -13.7, "upper_mark_eV": -13.2}, "U 6d": {"electrons_per_atom": 1.6, "centre_eV": -3.57, "lower_mark_eV": -4.2, "upper_mark_eV": -2.5}, "U 5f": {"electrons_per_atom": 2.6, "centre_eV": -1.47, "lower_mark_eV": -3.0, "upper_mark_eV": 0.0}, "O 2p": {"electrons_per_atom": 4.9, "centre_eV": -2.7, "lower_mark_eV": -3.9, "upper_mark_eV": -1.7}}, "shares_within_0.3_eV_of_the_valence_band_top_percent": {"U 5f": 98, "O 2p": 2, "the rest": 1}, "shares_within_0.3_eV_of_the_conduction_band_bottom_percent": {"U 5f": 88, "O 2p": 5, "U 6d": 2, "the rest": 5}, "shares_of_the_highest_filled_state_percent": {"U 5f": 98, "O 2p": 2, "the rest": 1}, "shares_of_the_lowest_empty_state_percent": {"U 5f": 94, "O 2p": 4, "the rest": 2}}, "ground_state": {"method": "r²SCAN+U", "program": "dft", "energy_above_hull_meV_per_atom": 0, "magnetic_order": "antiferromagnetic"}, "notes_on_the_results": {"notes": ["The highest energy at which Rb 4p holds most of the states is −10.99 eV, and the next band begins 6.70 eV above that. The highest energy at which K 3p holds most of the states is −13.09 eV, and the next band begins 0.95 eV above that.", "The remaining notes are on the crystal's structure and ground state.", "The electrons with a U may settle in several states, and this is the lowest that a search found in this cell."]}, "run_times": {"this_property": ["r²SCAN+U single point with density of states (16 atoms, 4×4×4 k-mesh, 648-point k-mesh for the density of states, spin-polarised): 91 s on 16 vCPUs (Intel Xeon)."]}}